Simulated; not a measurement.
{"formula": "Pt2ZnAl2", "space_group": "P-3m1", "property": "electric field gradients and quadrupole couplings", "method": {"name": "r²SCAN", "program": "dft", "known_error": "These runs use's own PAW data, which differ from the ground state's."}, "notes": ["The gradients are for atoms at rest. Vzz is the tensor's principal value of largest size. A coupling is the size of eQVzz/h, for the isotope's tabulated quadrupole moment Q (Stone, IAEA, INDC(NDS)-0833, 2021).", "Spin–orbit coupling is left out, which can move the gradients at and beside Pt. In our tests it moved some heavy elements' by next to nothing, and Bi's in Bi₂Se₃ by over half.", "We haven't compared a gradient at Pt with measurement, so the known error doesn't cover it."], "caution": "Some of these results are doubtful; see the notes after them.", "structure": {"cell": {"a": 4.198, "c": 5.225}, "sites": [["Pt", "2d", "1/3", "2/3", 0.1757], ["Zn", "1a", 0, 0, 0], ["Al", "2d", "1/3", "2/3", 0.6517]], "relaxed_in": "r²SCAN", "starting_structure": "a calculated one from the Alexandria database"}, "values": {"sites": {"Pt": {"Vzz_1e21_V_per_m2": -7.45, "asymmetry": 0.0, "Vzz_axis": "along c (towards a neighbouring Al)"}, "Zn": {"Vzz_1e21_V_per_m2": 6.5, "asymmetry": 0.0, "isotope": "67Zn", "quadrupole_coupling_size_MHz": 19.2, "highest_NQR_line_MHz": 5.76}, "Al": {"Vzz_1e21_V_per_m2": -2.42, "asymmetry": 0.0, "isotope": "27Al", "quadrupole_coupling_size_MHz": 8.58, "highest_NQR_line_MHz": 2.57}}}, "ground_state": {"method": "r²SCAN", "program": "dft", "energy_above_hull_meV_per_atom": 20, "magnetic_order": "none"}, "notes_on_the_results": {"notes": ["By Löwdin's projections in the DFT code, Pt's d orbitals hold 9.16 electrons, and dxy + dx²−y² − (dxz + dyz)/2 − dz² is +0.06, with z along the axis of Vzz. These counts move charge from anions to cations, so they compare only between sites with like neighbours, and to about 0.03 electron. A positive imbalance makes Vzz more positive, but uneven p orbitals, which aren't counted, often outweigh it.", "The gradient at Pt is what is left of large parts that cancel.", "At Zn and Al, a coarser mesh of k-points may change the gradient by up to a quarter, or by 0.04 × 10²¹ V/m² where it is small."]}, "run_times": {"this_property": ["r²SCAN single point with electric field gradients (5 atoms, 6,174 k-points): 26 s on 4 vCPUs (Intel Xeon).", "r²SCAN single point with electric field gradients on a coarser k-mesh as a check (5 atoms, 2,250 k-points): 13 s on 4 vCPUs (Intel Xeon).", "r²SCAN single point (5 atoms, 1,152 k-points): 10 s on 4 vCPUs (AMD EPYC).", "Together these used 3.3 vCPU-minutes."]}}